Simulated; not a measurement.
{"formula": "Y3NiSn7", "space_group": "Amm2", "property": "Mössbauer parameters", "of": {"nucleus": "119Sn"}, "method": {"name": "r²SCAN", "program": "dft", "known_error": "In our tests its isomer shifts missed 27 measured ones by 0.12 mm/s on average, and its splittings were typically a quarter off, and too large for tin(II)."}, "notes": ["The parameters are for atoms at rest. Velocities are for the γ ray of 23.87 keV. The splitting has the sign of eQVzz, for the excited level's tabulated quadrupole moment Q of −132 mb (Stone, IAEA, INDC(NDS)-0833, 2021). A site's number counts its element's sites in the structure's order.", "The isomer shift is against CaSnO₃ or SnO₂, from the density at the nucleus by a straight line that is fitted to the measured shifts of 27 sites. How well it ranks similar crystals hasn't been tested.", "Spin–orbit coupling is left out, which can move the gradients at and beside Sn. In our tests it moved some heavy elements' by next to nothing, and Bi's in Bi₂Se₃ by over half."], "values": {"sites": {"Sn1": {"isomer_shift_mm_per_s": 2.43, "quadrupole_splitting_mm_per_s": -1.89, "Vzz_1e21_V_per_m2": 22.7, "asymmetry": 0.03, "Vzz_axis": "along c"}, "Sn2": {"isomer_shift_mm_per_s": 2.02, "quadrupole_splitting_mm_per_s": -1.43, "Vzz_1e21_V_per_m2": 17.2, "asymmetry": 0.16, "Vzz_axis": "along b"}, "Sn3": {"isomer_shift_mm_per_s": 2.34, "quadrupole_splitting_mm_per_s": 0.71, "Vzz_1e21_V_per_m2": -8.43, "asymmetry": 0.29, "Vzz_axis": "along c"}, "Sn4": {"isomer_shift_mm_per_s": 2.01, "quadrupole_splitting_mm_per_s": -1.55, "Vzz_1e21_V_per_m2": 18.5, "asymmetry": 0.28, "Vzz_axis": "along a"}, "Sn5": {"isomer_shift_mm_per_s": 2.33, "quadrupole_splitting_mm_per_s": 0.75, "Vzz_1e21_V_per_m2": -9.03, "asymmetry": 0.05, "Vzz_axis": "along c"}, "Sn6": {"isomer_shift_mm_per_s": 1.8, "quadrupole_splitting_mm_per_s": -0.7, "Vzz_1e21_V_per_m2": 7.74, "asymmetry": 0.77, "Vzz_axis": "along b"}, "Sn7": {"isomer_shift_mm_per_s": 2.2, "quadrupole_splitting_mm_per_s": 1.51, "Vzz_1e21_V_per_m2": -16.7, "asymmetry": 0.74, "Vzz_axis": "along a"}}, "mean_isomer_shift_mm_per_s": 2.16}, "structure": {"cell": {"a": 4.49, "b": 4.466, "c": 26.874}, "sites": [["Y", "2a", 0, 0, 0], ["Y", "2a", 0, 0, 0.372], ["Y", "2b", 0.5, 0, 0.6861], ["Ni", "2b", 0.5, 0, 0.5559], ["Sn", "2a", 0, 0, 0.1877], ["Sn", "2a", 0, 0, 0.5961], ["Sn", "2a", 0, 0, 0.7811], ["Sn", "2b", 0.5, 0, 0.0961], ["Sn", "2b", 0.5, 0, 0.2815], ["Sn", "2b", 0.5, 0, 0.4646], ["Sn", "2b", 0.5, 0, 0.8945]], "relaxed_in": "r²SCAN", "starting_structure": "a guess, made by putting other elements into another crystal's structure, and relaxing or resizing it with learned potentials"}, "ground_state": {"method": "r²SCAN", "program": "dft", "energy_above_hull_meV_per_atom": 43, "magnetic_order": "none"}, "notes_on_the_results": {"notes": ["At Sn3, a coarser mesh of k-points changes the quadrupole splitting by 0.04 mm/s.", "By Löwdin's projections, Sn1's valence shell holds 1.50 s and 2.54 p electrons, of which the p orbital along the axis of Vzz holds 0.67 electrons, and the two across it 0.94 each on average; Sn2's valence shell holds 1.43 s and 2.80 p electrons, of which the p orbital along the axis of Vzz holds 0.82 electrons, and the two across it 0.99 each on average; Sn4's valence shell holds 1.43 s and 2.80 p electrons, of which the p orbital along the axis of Vzz holds 0.80 electrons, and the two across it 1.00 each on average. These counts move charge from anions to cations, so they compare only between sites with like neighbours, and to about 0.03 electron. In our tests such counts followed large changes of a gradient, but not always those of about 10%. In a few test crystals an s electron was worth about +3.6 mm/s of shift, and a p electron −0.4."]}, "run_times": {"this_property": ["r²SCAN single point with electric field gradients, 2 runs (11 atoms): 14 s (432 k-points) and 43 s (720 k-points) on 16 vCPUs (AMD EPYC).", "r²SCAN single point (11 atoms, 432 k-points): 32 s on 16 vCPUs (AMD EPYC).", "Together these used 24 vCPU-minutes."]}}